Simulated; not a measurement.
{"formula": "CH5FO4PSc", "space_group": "P2_12_12_1", "property": "band gap", "method": {"name": "HSE06, without phonons or spin–orbit coupling, but for the values that name the coupling", "program": "dft"}, "structure": {"cell": {"a": 7.41, "b": 8.061, "c": 8.557}, "sites": [["Sc", "4a", 0.1358, 0.2427, 0.482], ["H", "4a", 0.0311, 0.0176, 0.2425], ["H", "4a", 0.0548, 0.1864, 0.9329], ["H", "4a", 0.1823, 0.3161, 0.0606], ["H", "4a", 0.2131, 0.7789, 0.3965], ["H", "4a", 0.2413, 0.0343, 0.2175], ["C", "4a", 0.1628, 0.2782, 0.9393], ["P", "4a", 0.1098, 0.4554, 0.8235], ["O", "4a", 0.0631, 0.0356, 0.611], ["O", "4a", 0.0733, 0.4036, 0.6549], ["O", "4a", 0.1383, 0.0752, 0.2789], ["O", "4a", 0.2293, 0.4243, 0.3329], ["F", "4a", 0.121, 0.7819, 0.0873]], "relaxed_in": "r²SCAN+rVV10", "starting_structure": "a measured one from the Crystallography Open Database"}, "values": {"band_gap_eV": 7.02, "gap_type": "direct", "valence_top_at": "Γ", "conduction_bottom_at": "Γ", "least_direct_gap_eV": 7.02, "band_gap_with_spin_orbit_eV": 7.02}, "ground_state": {"method": "r²SCAN+rVV10", "program": "dft", "energy_above_hull_meV_per_atom": 32, "band_gap_eV": 5.49, "magnetic_order": "none"}, "notes_on_the_results": {"notes": ["Spin–orbit coupling doesn't change the gap in r²SCAN on this structure, and so is taken not to change HSE06's."], "on_the_method": {"known_error": "In our tests on 19 crystals other than halides to which it gave over 6 eV, HSE06 missed the measured gap, mostly an edge of absorption, by 0.65 eV on average, and was usually too narrow."}}, "run_times": {"this_property": ["HSE06 single point with band energies (52 atoms, 3×3×3 k-mesh, bands at 7 k-points): 99 s on 16 vCPUs (AMD EPYC).", "r²SCAN single point (52 atoms, 3×3×3 k-mesh): 36 s on 4 vCPUs (AMD EPYC).", "r²SCAN single point (52 atoms, 96 k-points): 33 s on 16 vCPUs (AMD EPYC).", "r²SCAN single point with band energies, 2 runs (52 atoms, 3×3×3 k-mesh): 20 s (bands at 5 k-points) and 38 s (bands at 60 k-points) on 16 vCPUs (AMD EPYC).", "r²SCAN+SOC single point with band energies (52 atoms, 3×3×3 k-mesh, with a search for the band edges over many further k-points): 2.7 min on 16 vCPUs (AMD EPYC).", "Together these used 96 vCPU-minutes.", "Of these, the runs added for a study of the band edges with spin–orbit coupling (methods run: r²SCAN, r²SCAN+SOC) used 70 vCPU-minutes.", "A calculation may also rest on runs that weren't added for it."]}}